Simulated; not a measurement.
{"formula": "K4Pu3HfTe8", "space_group": "R-3m", "property": "plasma frequency and Fermi velocity", "method": {"name": "r²SCAN+rVV10", "program": "The DFT code and BoltzTraP2 26.3.1", "known_error": "In our tests on 28 metals, its plasma frequencies missed the measured ones by 13% in the median and were mostly too high, most of all in the magnets Fe and FeSn, at 1.7 and 2.6 times the measured."}, "notes": ["BoltzTraP2 interpolated the bands from 338 irreducible k-points. The sums over the Fermi surface are at 300 K, without spin–orbit coupling. The plasma frequency is Drude's, unscreened. All electrons are taken to have one mean free path λ, which isn't calculated. Correlations that make electrons heavier are left out.", "In reality an actinide's 5f bands are much changed by spin–orbit coupling and by correlation, which are left out, so these figures are only a rough guide wherever those bands reach the Fermi level.", "These are the figures of the magnetic order that is given, and can change much with that order.", "The remaining notes are on the crystal's structure and ground state.", "A partly filled 5f shell has several states in r²SCAN, and a calculation can end in one that is up to 0.1 eV per atom above the lowest, with another gap and another ranking of the magnetic orders. In our tests, r²SCAN's volumes for metals with moments on plutonium ran from 6% too small to 10% too large.", "The ground state's moments on plutonium are the spins alone, without the orbital moments that spin–orbit coupling brings. The real moments on plutonium, and their order, may be quite different, and in many such metals they vanish.", "r²SCAN+rVV10 can give a metal moments that are too large, or that the real one lacks, and can choose the wrong order."], "caution": "Some of these results are doubtful; see the notes after them.", "values": {"plasma_frequency_eV": 0.35, "rms_fermi_velocity_1e5_m_per_s": 0.55, "resistivity_times_mean_free_path_1e-16_ohm_m2": 261, "lowest_plasma_frequency_eV": 0.16, "highest_plasma_frequency_eV": 0.41, "resistivity_times_mean_free_path_along_best_axis_1e-16_ohm_m2": 186, "resistivity_times_mean_free_path_along_worst_axis_1e-16_ohm_m2": null, "spin_polarisation_of_current_percent": 100}, "structure": {"cell": {"a": 9.011, "c": 24.18}, "sites": [["K", "3a", 0, 0, 0], ["K", "9e", 0.5, 0, 0], ["Pu", "9d", 0.5, 0, 0.5], ["Hf", "3b", 0, 0, 0.5], ["Te", "6c", 0, 0, 0.24], ["Te", "18h", 0.1551, 0.8449, 0.5692]], "relaxed_in": "r²SCAN+rVV10", "starting_structure": "a calculated one from the Alexandria database"}, "ground_state": {"method": "r²SCAN+rVV10", "program": "dft", "energy_above_hull_meV_per_atom": 2, "magnetic_order": "ferromagnetic", "kind_of_order_is_decided_in_this_method": false}, "notes_on_the_results": {"notes": ["The plasma frequency is 0.41 eV in the ab plane and 0.16 along c, with a root mean square of 0.35.", "The resistivity times λ is 186 × 10⁻¹⁶ Ω m² in the ab plane and 1300 along c, with a harmonic mean of 261. A product of over 999 isn't given as a value, since it is only rough, and the k-mesh's noise can make it far too low.", "The mean plasma frequency is 0.35 eV for the majority spin and 0.00 eV for the minority spin, which add in squares. In these sums the two spins have 0.54 and 0.00 states per eV and atom. With one relaxation time, the current's spin polarisation is 100%, in favour of the majority spin.", "A plasma frequency under 0.2 eV may be mostly the k-mesh's noise.", "The remaining notes are on the crystal's structure and ground state.", "The magnetic order is undecided, since the lowest states are too close to rank with confidence.", "The ground state's Fermi level lies less than 0.1 eV above a gap of about 0.4 eV, with 1 electron between them for every 16 atoms. DFT can miss strong correlation in the 5f bands of plutonium, so the real states at the Fermi level may be quite different.", "Spin–orbit coupling takes the ground state's density of states at the Fermi level from 0.53 to 0.92 per eV per atom. So large a change may come from a sharp peak, and is then unreliable."]}, "run_times": {"this_property": ["r²SCAN+rVV10 single point with band energies, 7 runs (16 atoms, 8×8×8 k-mesh, spin-polarised): from 4.5 min (bands at 49 k-points) to 9.1 min (bands at 320 k-points) on 16 vCPUs (Intel Xeon), summing to 48 min.", "BoltzTraP2, band interpolation and Boltzmann transport, 4 runs (16 atoms): from 2 s (14 bands, 116 irreducible k-points) to 3 s (14 bands, 338 irreducible k-points) on 4 vCPUs, summing to 11 s.", "Together these used 13 vCPU-hours."]}}